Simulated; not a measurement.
{"formula": "AgAu2", "space_group": "P-3m1", "property": "relaxed structure and formation energy", "method": {"name": "r²SCAN", "program": "dft", "known_error": "On alloys and other crystals with few anions or none in our tests, it missed measured formation enthalpies by 0.05 eV per atom and volumes by 1.5% on average. Its competing phases and elements may have used any of our builds. Put on one zero, their energies agreed within 0.13 meV per atom in nine of ten, but about one magnetic run in fifty ended in another state."}, "notes": ["A learned potential took the relaxation's first steps, and DFT finished it. No distortion of lower symmetry was looked for, except any that an order of spins or orbitals brings, so the crystal may be unstable against one.", "The values with spin–orbit coupling rest on a further run, with no atom moved. All the others leave it out.", "The hull is built from a list of measured and predicted phases of these elements, in the same method. Most of those were relaxed by a learned potential and then loosely by DFT, which in a few left the potential's cell as it was.", "In our tests the cohesive energies of 22 transition metals missed by 0.4 eV per atom on average, and a compound carries its elements' errors in proportion.", "The states at the Fermi level are averaged over about 0.1 eV.", "The formation energy is relative to fcc Ag and fcc Au."], "values": {"formation_energy_eV_per_atom": -0.034, "energy_above_hull_meV_per_atom": 32, "cohesive_energy_eV_per_atom": 3.27, "band_gap_eV": 0.0, "states_at_fermi_level_per_eV_per_atom": 0.27, "unenhanced_sommerfeld_coefficient_mJ_per_K2_per_mol_of_atoms": 0.63, "density_g_per_cm3": 15.81, "volume_Å3_per_atom": 17.57, "magnetic_order": "none", "formation_energy_with_spin_orbit_eV_per_atom": -0.032, "band_gap_with_spin_orbit_eV": 0.0, "states_at_fermi_level_with_spin_orbit_per_eV_per_atom": 0.28, "dimensions_of_bonding": 3, "is_polar": false, "nearest_neighbours_Å": {"Au–Au": 2.8, "Ag–Ag": 2.82}, "neighbours": {"Ag": "2 Ag at 2.82 Å and 12 Au (6 at 2.86 and 6 at 3.24 Å)", "Au": "5 Au (3 at 2.80 and 2 at 2.82 Å) and 6 Ag (3 at 2.86 and 3 at 3.24 Å)"}, "lowest_mixture_of_other_formulas": [{"formula": "Ag2Au3", "space_group": "P4/m", "share_of_atoms": 0.556, "formation_energy_eV_per_atom": -0.071, "structure_is_from": "OQMD"}, {"formula": "AgAu3", "space_group": "Pm-3m", "share_of_atoms": 0.444, "formation_energy_eV_per_atom": -0.06, "structure_is_from": "the Materials Project"}], "energy_above_that_mixture_meV_per_atom": 32}, "structure": {"cell": {"a": 4.642, "c": 2.824}, "sites": [["Ag", "1a", 0, 0, 0], ["Au", "2d", "1/3", "2/3", 0.3545]], "relaxed_in": "r²SCAN", "before_relaxation": {"source": "a calculated one from the Alexandria database", "space_group": "P-3m1", "cell": {"a": 4.672, "c": 2.864}, "sites": [["Ag", "1a", 0, 0, 0], ["Au", "2d", "1/3", "2/3", 0.3458]]}}, "notes_on_the_results": {"notes": ["Another structure of this formula, one from Alexandria in space group Immm, lies 28 meV per atom below the crystal. That structure has a formation energy of −0.062 eV per atom and 17.4 Å³ per atom, and is listed with 3 atoms in its primitive cell. On its own mesh of k-points, that structure's gap is zero in r²SCAN.", "No lower state came from starting with parallel spins."]}, "run_times": {"relaxation_and_ground_state": ["The learned potential PET-MAD, first guess at the structure, which DFT may not use (3 atoms): 16 s on 4 vCPUs (AMD EPYC).", "r²SCAN single point, 4 runs (3 atoms): from 7 s (832 k-points, light settings) to 9 s (832 k-points, spin-polarised, light settings) on 4 vCPUs (Intel Xeon), summing to 33 s.", "r²SCAN relaxation (3 atoms, 832 k-points, 7 steps): 14 s on 4 vCPUs (Intel Xeon).", "r²SCAN relaxation (3 atoms, 4,508 k-points, 5 steps): 18 s on 16 vCPUs (Intel Xeon).", "r²SCAN single point with band energies (3 atoms, 1,050 k-points, bands at 449 k-points): 9 s on 4 vCPUs (Intel Xeon).", "r²SCAN single point with density of states (3 atoms, 2,940 k-points): 18 s on 4 vCPUs (Intel Xeon).", "r²SCAN+SOC single point with density of states (3 atoms, 2,940 k-points): 19 s on 16 vCPUs (Intel Xeon).", "Together these used 16 vCPU-minutes."]}}